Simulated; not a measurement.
{"formula": "Zn2Sn2As3N", "space_group": "C2", "property": "Seebeck coefficient against doping and temperature", "of": {"carriers": "electrons"}, "method": {"name": "Boltzmann equation at a constant relaxation time, on HSE06's bands with spin–orbit coupling, as our own script fitted them to its levels and r²SCAN's", "program": "The DFT code and BoltzTraP2 26.3.1", "known_error": "In our tests on five undoped semimetals at 300 K, it had the wrong sign in two, and missed the measured coefficients by 8 to 79 μV/K, while it gave another, Fe₂VAl, a false gap of about 1 eV. In later tests with the DFT code on ScAs and WSi₂, whose bands overlap by over 1 eV, it had the right signs, and missed their small coefficients by up to 7 μV/K. In our tests on 16 doped crystals with gaps under 1 eV in r²SCAN, it missed 66 measured coefficients by 20 μV/K in the median, and nine in ten by under 70."}, "notes": ["BoltzTraP2 interpolated the bands from 606 k-points that symmetry leaves distinct, and misses further points near the edges by about 4 meV.", "The undoped values hang on the gap, and the coefficient above all on the assumption that electrons and holes have the same relaxation time. At 300 K they hold only for a perfect crystal, since a real one's defects can outnumber so few carriers.", "Each mass is that of one parabolic band with as many electrons and the same conductivity or Seebeck coefficient. Those are of the electrons alone, and count the undoped crystal's own among them.", "The values without an axis are for grains of all orientations side by side. In so low a symmetry the axes are the conductivity's principal ones, which are found anew at each doping and temperature.", "While one sign of carrier conducts, the coefficient depends on how the relaxation time changes with energy, and not on its length. The second set of values has scattering in proportion to the density of states, which in doped crystals missed measurements by more, nearly always falling short, and sometimes had the wrong sign.", "Doping only moves the Fermi level in the static crystal's bands, which is crude at 10²¹ per cm³. Phonon drag and polarons are left out, and whether the crystal can be so doped or so heated isn't calculated."], "caution": "Some of these results are doubtful; see the notes after them.", "values": {"net_doping_per_cm3": [1e+18, 1e+19, 1e+20, 1e+21], "seebeck_coefficient_microvolt_per_K": {"300 K": [-142, -46, null, null], "600 K": [-195, -92, null, null], "900 K": [-131, -131, null, null]}, "seebeck_coefficient_with_scattering_by_density_of_states_microvolt_per_K": {"300 K": [-91, -12, null, null], "600 K": [-150, -30, null, null], "900 K": [-128, -54, null, null]}, "seebeck_coefficient_by_axis_microvolt_per_K": {"best conducting": {"300 K": [-143, -44, null, null], "600 K": [-183, -88, null, null], "900 K": [-104, -125, null, null]}, "second": {"300 K": [-138, -47, null, null], "600 K": [-200, -92, null, null], "900 K": [-140, -133, null, null]}, "third": {"300 K": [-143, -50, null, null], "600 K": [-216, -97, null, null], "900 K": [-180, -141, null, null]}}, "conductivity_over_relaxation_time_1e18_per_ohm_m_s": {"300 K": [0.44, 3.0, null, null], "600 K": [0.45, 2.8, null, null], "900 K": [1.0, 2.6, null, null]}, "conductivity_over_relaxation_time_by_axis_1e18_per_ohm_m_s": {"best conducting": {"300 K": [0.65, 4.3, null, null], "600 K": [0.67, 4.0, null, null], "900 K": [1.5, 3.8, null, null]}, "second": {"300 K": [0.39, 2.6, null, null], "600 K": [0.4, 2.5, null, null], "900 K": [0.87, 2.3, null, null]}, "third": {"300 K": [0.27, 2.0, null, null], "600 K": [0.28, 1.9, null, null], "900 K": [0.63, 1.8, null, null]}}, "undoped_seebeck_coefficient_microvolt_per_K": {"300 K": -287, "600 K": -157, "900 K": -112}, "undoped_seebeck_coefficient_with_scattering_by_density_of_states_microvolt_per_K": {"300 K": -452, "600 K": -215, "900 K": -140}, "undoped_seebeck_coefficient_by_axis_microvolt_per_K": {"best conducting": {"300 K": -181, "600 K": -107, "900 K": -79}, "second": {"300 K": -376, "600 K": -188, "900 K": -124}, "third": {"300 K": -457, "600 K": -247, "900 K": -176}}, "undoped_conductivity_over_relaxation_time_1e18_per_ohm_m_s": {"300 K": 0.0061, "600 K": 0.22, "900 K": 0.9}, "undoped_conductivity_over_relaxation_time_by_axis_1e18_per_ohm_m_s": {"best conducting": {"300 K": 0.0097, "600 K": 0.35, "900 K": 1.4}, "second": {"300 K": 0.0053, "600 K": 0.19, "900 K": 0.77}, "third": {"300 K": 0.0033, "600 K": 0.13, "900 K": 0.55}}, "undoped_carriers_of_each_sign_per_cm3": {"300 K": 1.1e+16, "600 K": 4.9e+17, "900 K": 2.5e+18}, "fermi_level_above_the_conduction_band_bottom_eV": {"300 K": [0.05, 0.22, null, null], "600 K": [0.01, 0.21, null, null], "900 K": [0.04, 0.18, null, null]}, "conductivity_mass_in_electron_masses": {"300 K": [0.064, 0.094, null, null], "600 K": [0.076, 0.1, null, null], "900 K": [0.094, 0.11, null, null]}, "seebeck_mass_in_electron_masses": {"300 K": [0.056, 0.072, null, null], "600 K": [0.062, 0.075, null, null], "900 K": [0.074, 0.084, null, null]}, "highest_power_factor_over_relaxation_time_1e10_W_per_m_K2_s": {"300 K": 0.88, "600 K": 3.4, "900 K": 9.2}, "doping_at_that_power_factor_per_cm3": {"300 K": 1e+18, "600 K": 6e+19, "900 K": 7e+19}, "seebeck_coefficient_at_that_power_factor_microvolt_per_K": {"300 K": -142, "600 K": -58, "900 K": -90}, "with_a_coefficient_of_at_least_100_microvolt_per_K": {"highest_power_factor_over_relaxation_time_1e10_W_per_m_K2_s": {"600 K": 2.4, "900 K": 5.5}, "doping_at_that_power_factor_per_cm3": {"600 K": 5e+18, "900 K": 3e+19}, "seebeck_coefficient_at_that_power_factor_microvolt_per_K": {"600 K": -119, "900 K": -101}}, "gap_of_these_bands_eV": 0.27}, "structure": {"cell": {"a": 12.356, "b": 5.621, "c": 5.576, "beta": 116.45}, "sites": [["Zn", "4c", 0.1066, 0, 0.8103], ["Sn", "4c", 0.1169, 0.4271, 0.3949], ["As", "2a", 0, 0.7284, 0], ["As", "4c", 0.2488, 0.7098, 0.7829], ["N", "2b", 0, 0.2142, 0.5]], "relaxed_in": "r²SCAN", "starting_structure": "a calculated one from the Open Quantum Materials Database"}, "ground_state": {"method": "r²SCAN", "program": "dft", "energy_above_hull_meV_per_atom": 92, "magnetic_order": "none"}, "notes_on_the_results": {"notes": ["The bands are r²SCAN's, corrected by a fit to HSE06's own levels at 58 k-points. Near the edges the fit misses a point that is left out of it by about 8 meV, on average.", "The bands have a gap of 0.27 eV, against a gap of 0.02 eV in r²SCAN with spin–orbit coupling. HSE06 was made self-consistent on a thin k-mesh, which can widen a narrow gap by about 0.05 eV.", "Within 0.3 eV of their bottom, the conduction bands have minima at Γ (one valley). Near the valence band's top the fit misses one of HSE06's own levels by 32 meV.", "If the real crystal has a gap, even HSE06 may leave it too narrow or closed, since the structure was relaxed without one, which can move the bonds that set it.", "The undoped crystal's own electrons and holes change the coefficient by 10 μV/K or more up to 10¹⁸ per cm³ at 600 K and up to 10¹⁸ at 900 K, and the second set's often at heavier doping and lower temperature too. Those values hang on the gap, and on giving electrons and holes the same relaxation time.", "A null Seebeck coefficient at one doping is where the Fermi level would lie over 0.5 eV beyond the gap, which wasn't calculated.", "The highest power factor is sought among the dopings of 10¹⁷ to 10²¹ per cm³ that give the coefficient the carriers' own sign, and leave the Fermi level within 0.5 eV of the gap. At 600 and 900 K it is still rising at one of those limits. At 600 and 900 K its coefficient is under 100 μV/K in size, so the carriers' own conduction of heat would leave a poor thermoelectric.", "The remaining notes are on the crystal's structure and ground state.", "The ground state's bands, in r²SCAN, touch or overlap only slightly, and that functional can close a real gap."]}, "run_times": {"this_property": ["r²SCAN+SOC single point with band energies, 9 runs (8 atoms, 336 k-points): from 28 s (bands at 9 k-points) to 47 s (bands at 95 k-points) on 16 vCPUs (AMD EPYC), summing to 6.0 min.", "Gaussian-process model of a hybrid's correction to the bands, 4 runs: 3 to 4 s each on 4 vCPUs (Intel Xeon), summing to 14 s.", "HSE06+SOC single point with band energies, 3 runs (8 atoms, 24 k-points, light settings): from 79 s (bands at 15 k-points) to 2.2 min (bands at 19 k-points) on 16 vCPUs (AMD EPYC), summing to 5.0 min.", "BoltzTraP2, band interpolation and Boltzmann transport (8 atoms, 8 bands, 606 irreducible k-points): 27 s on 4 vCPUs (Intel Xeon).", "BoltzTraP2, band interpolation and search for valleys (8 atoms, 8 bands, 606 irreducible k-points): 23 s on 4 vCPUs (Intel Xeon).", "Together these used 3.0 vCPU-hours."]}}